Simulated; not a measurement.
{"formula": "La2Ni2GeSi", "space_group": "P-6m2", "property": "surface energy and work function", "of": {"face": "(1 0 -1 0)", "terminations": ["half a plane of La, with NiGe at 1.18 Å beneath it as cut", "half a plane of La, with NiSi at 1.18 Å beneath it as cut"]}, "method": {"name": "r²SCAN on a slab", "program": "dft", "known_error": "In our r²SCAN tests, work functions were 0.2 eV too low on average and up to 0.7 (37 faces of 16 crystals), and five elements' mean surface energies within 21% of measurement; compounds' are untested."}, "notes": ["The slab has no spin, so any moment that Ni would take up at the face is left out.", "The surface stress is rough: in our test on one face of a metal, it went from 0.8 to 1.9 N/m with the mesh and the thickness.", "The cut leaves half of one plane on each side, and a face that ends in a whole plane can have very different values.", "The slab's two sides differ, so its energy and stress are their means, and any pair of numbers is in the order of the terminations.", "The slab is bare and stoichiometric. A learned potential (PET-OMat) chose its cut and starting positions, from which r²SCAN relaxed it, with its middle held. A reconstruction may have been missed, and no other thickness was tried."], "caution": "Some of these results are doubtful; see the notes after them.", "structure": {"cell": {"a": 4.085, "c": 8.692}, "sites": [["La", "2g", 0, 0, 0.2475], ["Ni", "1c", "1/3", "2/3", 0], ["Ni", "1f", "2/3", "1/3", 0.5], ["Ge", "1d", "1/3", "2/3", 0.5], ["Si", "1e", "2/3", "1/3", 0]], "relaxed_in": "r²SCAN", "starting_structure": "a calculated one from the Open Quantum Materials Database", "slab": {"atoms": 24, "thickness_A": 14.1, "surface_cell": {"a": 4.08, "b": 8.69, "gamma": 90.0}}}, "values": {"mean_surface_energy_J_per_m2": 1.51, "work_function_eV": [2.37, 2.04], "mean_tensile_surface_stress_averaged_over_directions_N_per_m": 0.1, "outer_atoms_move_out_from_slab_middle_A": [{"La": -0.27}, {"La": 0.01}]}, "ground_state": {"method": "r²SCAN", "program": "dft", "energy_above_hull_meV_per_atom": 46, "magnetic_order": "none"}, "notes_on_the_results": {"notes": ["Relaxing forms new Ni–Si bonds of 2.64 Å in place of severed ones.", "It moves Ni atoms by up to 1.2 Å, so the values are of a face that has rearranged, and may no longer end as it was cut.", "The cut breaks 16.9 La–Ni (3.19 to 3.22 Å), 8.4 La–Ge (3.22 Å), 8.4 La–Si (3.19 Å), 2.8 Ni–Ge (2.36 Å) and 2.8 Ni–Si (2.36 Å) bonds per nm², for the two new faces together.", "Another cut of this face gives 1.56 J/m², as the mean of its two sides."]}, "run_times": {"this_property": ["The learned potential PET-OMat, first guess at the structure, which DFT may not use (6 atoms): 13 s on 4 vCPUs (AMD EPYC).", "The learned potential PET-OMat, screening and relaxations of candidate slabs, 3 runs (at most 112 atoms): from 27 s (1 face) to 3.7 min (13 faces) on 16 vCPUs (AMD EPYC), summing to 5.0 min.", "r²SCAN relaxation in a fixed cell, 5 runs (cell with vacuum): from 20 s (12 atoms, 81 k-points, 5 steps) to 3.2 min (24 atoms, 54 k-points, 5 steps) on 16 vCPUs (Intel Xeon), summing to 8.8 min.", "r²SCAN single point, 5 runs: from 55 s (12 atoms, 896 k-points) to 1.9 min (24 atoms, 98 k-points, cell with vacuum) on 16 vCPUs (Intel Xeon), summing to 7.4 min.", "r²SCAN single point, 4 runs: from 26 s (6 atoms, 1,568 k-points) to 3.0 min (6 atoms, 1,680 k-points) on 4 vCPUs (Intel Xeon), summing to 6.1 min.", "Together these used 6.1 vCPU-hours.", "These runs were for 5 cuts of its faces together."]}}